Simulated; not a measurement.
{"title": "Diffusion of O through Ti₂N, as an interstitial", "series": ["Light impurities in Ti₂N, between the sites", "O in conducting nitrides, between the sites"], "method": "Plane-wave PAW DFT in VASP 6.6.1, in a neutral periodic cell of the ideal crystal, of fixed size, with no spin–orbit coupling. The supercells have no spin, though PBEsol tested the guest's main structures for a moment. The learned potentials PET-MAD-S 1.6 and PET-OMat-S 1.0 proposed structures and shaped the optimiser's steps, and give none of the values. r²SCAN relaxed them with quicker settings: a coarse 2×2×2 k-mesh, a smearing of 0.2 eV, a cutoff of 400 eV, and softer PAW datasets, some with fewer semicore shells. Those also gave the guest's force constants, by central differences with the host held still. Its final energies are single points at 500 eV, with the recommended or harder datasets, on a 5×5×5 mesh in the coarse mesh's density (Harris's energy), extrapolated from a smearing of 0.1 eV to none. For those each structure was given any symmetry that it had within 0.1 Å, and stretched to those datasets' lattice, which was relaxed at 800 eV. r²SCAN+rVV10, PBEsol and RPBE gave single points at those structures on the coarse mesh, stretched to each one's own lattice (for r²SCAN+rVV10 only to first order, by the pressure), and take r²SCAN's correction for the mesh and its force constants. Each relaxed its own gases and elements.", "search": "Between them the potentials found 25 forms and tried 106 paths. r²SCAN's runs on those that could matter numbered 41 for single points, 1 for relaxations and 6 for searches for saddles. Each new saddle that converged was followed down to its ends. Twenty random cases were searched again, harder and from another seed but with the same potentials. They gave no path that was over 0.02 eV (1%) lower. The guest may push out a host atom that stays near, but the crystal has no other defect. In a real film, grain boundaries are often much faster than the lattice.", "definitions": "A migration barrier is the highest saddle of the lowest path found on which the guest can travel without end in those directions, over its lowest form. Directions are on the conventional cell's three axes. The diffusivity is a lone interstitial's, from harmonic transition-state theory for each hop found, summed over the crystal's network of them. It counts only the guest's own vibrations, and leaves out the host's, tunnelling, recrossing, expansion, melting and changes of phase. The theory fails where a barrier is under a few kT, and an error of 0.1 eV is 0.75 decades at 400 °C. The activation energy and D₀ are those of the tangent to ln D against 1/kT. The permeability is the interstitials' steady flux times a film's thickness, with 1 bar of each named gas on one side and no guest on the other. It assumes a dilute solution, surfaces in equilibrium with the gases, and that no compound of the guest forms, so under a reactive gas it's only a coefficient, to be scaled down to the guest's real activity. A relaxation volume is the defect's swelling of the crystal at a fixed shape: the rise in the cell's pressure times its volume, over the bulk modulus for an even scaling of the perfect crystal. A free crystal's can differ much where the crystal is anisotropic or its atoms shift under pressure, and a small one even in sign. The strain energy is roughly what the even swelling would release, and hasn't been taken off.", "known_errors": "The main method was set against measurements of B, C, N or O in compounds: 1 of its activation energies was off by 8% (0.17 eV too high). That had too few cases for a verdict. Any other quantity here is unchecked. In tests, a still finer mesh moved barriers by up to 0.04 eV (3%) in eight cases, harder datasets at 600 eV by up to 0.01 eV (1%) in six, and a self-consistent density by as much in five. The fine mesh's own correction can be 0.2 eV (about 10%), so the path that the coarse one chose may not be quite the lowest. The cell's size wasn't tested. Relaxation volumes come from the coarse mesh, and were up to 12% off for five interstitials, and probably about 20% for copper's vacancy, though one doubtful test gave 50%. A hop that seemed to lie well under the highest had only one single point, which can miss its top.", "host": {"name": "Ti₂N", "structure": "anti-rutile", "space_group": "P4_2/mnm (136)", "r²SCAN lattice constants, Å": [4.943, 4.943, 3.028], "r²SCAN bulk modulus, under a uniform stretch with no relaxation, GPa": 217, "supercell": "96 sites, about 12 Å or more from their images", "formation energy, eV per atom": {"r²SCAN": -1.45, "r²SCAN+rVV10": -1.51, "PBEsol": -1.47, "RPBE": -1.18}, "r²SCAN mean Bader charges, e": {"Ti": 1.01, "N": -2.02}}, "traps": "In r²SCAN, the N vacancy binds this guest by 1.69 eV. In r²SCAN, the Ti vacancy binds this guest by 0.42 eV. Such traps lower the effective diffusivity, but not the steady permeation by interstitials.", "values": {"migration barrier along [0 0 1], eV": {"static": {"r²SCAN": 0.5, "r²SCAN+rVV10": 0.53, "PBEsol": 0.56, "RPBE": 0.43}, "with zero-point energies": {"r²SCAN": 0.49, "r²SCAN+rVV10": 0.51, "PBEsol": 0.55, "RPBE": 0.42}}, "migration barrier in all three dimensions, eV": {"static": {"r²SCAN": 3.01, "r²SCAN+rVV10": 3.08, "PBEsol": 3.06, "RPBE": 2.7}, "with zero-point energies": {"r²SCAN": 3.0, "r²SCAN+rVV10": 3.07, "PBEsol": 3.04, "RPBE": 2.69}}, "agreement": "r²SCAN, r²SCAN+rVV10, PBEsol and RPBE put the lowest static barrier from 0.43 to 0.56 eV, a spread of 26% of r²SCAN's value.", "diffusivity in the fastest direction": {"direction, in r²SCAN at 400 °C": "along [0 0 1]", "log₁₀ D, with D in m²/s": {"100 °C": {"r²SCAN": -13.5, "r²SCAN+rVV10": -13.9, "PBEsol": -14.4, "RPBE": -12.6}, "400 °C": {"r²SCAN": -10.5, "r²SCAN+rVV10": -10.7, "PBEsol": -11.0, "RPBE": -10.0}, "800 °C": {"r²SCAN": -9.1, "r²SCAN+rVV10": -9.3, "PBEsol": -9.4, "RPBE": -8.8}}, "activation energy at 400 °C, eV": {"r²SCAN": 0.5, "r²SCAN+rVV10": 0.52, "PBEsol": 0.56, "RPBE": 0.43}, "log₁₀ D₀ at 400 °C, with D₀ in m²/s": {"r²SCAN": -6.8, "r²SCAN+rVV10": -6.8, "PBEsol": -6.8, "RPBE": -6.8}}, "diffusivity in the slowest direction": {"direction, in r²SCAN at 400 °C": "within the (0 0 1) plane", "log₁₀ D, with D in m²/s": {"100 °C": {"r²SCAN": -46.9, "r²SCAN+rVV10": -47.8, "PBEsol": -47.4, "RPBE": -42.6}, "400 °C": {"r²SCAN": -28.8, "r²SCAN+rVV10": -29.3, "PBEsol": -29.1, "RPBE": -26.4}, "800 °C": {"r²SCAN": -20.4, "r²SCAN+rVV10": -20.7, "PBEsol": -20.6, "RPBE": -19.0}}, "activation energy at 400 °C, eV": {"r²SCAN": 3.0, "r²SCAN+rVV10": 3.07, "PBEsol": 3.04, "RPBE": 2.68}, "log₁₀ D₀ at 400 °C, with D₀ in m²/s": {"r²SCAN": -6.3, "r²SCAN+rVV10": -6.3, "PBEsol": -6.3, "RPBE": -6.4}}, "log₁₀ of the permeability in the fastest direction, in atoms m⁻¹ s⁻¹": {"under O₂": {"100 °C": {"r²SCAN": 68.6, "r²SCAN+rVV10": 70.3, "PBEsol": 66.7, "RPBE": 58.2}, "400 °C": {"r²SCAN": 45.8, "r²SCAN+rVV10": 46.7, "PBEsol": 44.7, "RPBE": 40.0}, "800 °C": {"r²SCAN": 35.2, "r²SCAN+rVV10": 35.9, "PBEsol": 34.6, "RPBE": 31.6}}, "under H₂O and H₂": {"100 °C": {"r²SCAN": 40.3, "r²SCAN+rVV10": 42.0, "PBEsol": 36.4, "RPBE": 31.4}, "400 °C": {"r²SCAN": 31.2, "r²SCAN+rVV10": 32.2, "PBEsol": 29.1, "RPBE": 26.3}, "800 °C": {"r²SCAN": 27.2, "r²SCAN+rVV10": 27.8, "PBEsol": 25.8, "RPBE": 24.1}}}}, "the lowest form, in r²SCAN": {"form": "The guest lies 1.78 Å from the nearest site, which is one of Ti.", "guest's nearest atoms' distances, Å": {"Ti": [1.98, 1.98, 2.21, 2.21, 2.21, 2.21], "N": [2.54, 2.54]}, "guest's Bader charge, e": -1.39, "guest's Bader volume, Å³": 9.6, "quanta of the guest's vibrations, meV": [34, 48, 78], "relaxation volume, Å³": 1.7, "strain energy of the fixed cell, eV": 0.0, "atoms around the guest (x y z from it, Å)": "Ti -1.61 1.15 0.00; Ti 1.61 -1.15 0.00; Ti 0.91 1.37 -1.48; Ti -0.91 -1.37 1.48; Ti 0.91 1.37 1.48; Ti -0.91 -1.37 -1.48; N -0.03 2.54 0.00; N 0.03 -2.54 0.00; N -2.47 0.01 -1.51; N 2.47 -0.01 1.51; N 2.47 -0.01 -1.51; N -2.47 0.01 1.51"}, "the highest saddle for travel along [0 0 1], in r²SCAN": {"on a hop in which": "the guest moves 1.51 Å", "form": "The guest lies 1.93 Å from the nearest site, which is one of Ti.", "guest's nearest atoms' distances, Å": {"Ti": [2.0, 2.0, 2.0, 2.0]}, "guest's Bader charge, e": -1.35, "guest's Bader volume, Å³": 10.3, "quanta of the guest's vibrations across the path, meV": [66, 66], "relaxation volume, Å³": 3.4, "strain energy of the fixed cell, eV": 0.01, "atoms around the guest (x y z from it, Å)": "Ti -1.52 1.06 0.76; Ti 1.06 1.52 -0.76; Ti 1.52 -1.06 0.76; Ti -1.06 -1.52 -0.76; N 0.01 2.50 0.78; N -2.50 0.01 -0.78; N -0.01 -2.50 0.78; N 2.50 -0.01 -0.78; Ti 1.51 -1.04 -2.31; Ti -1.51 1.04 -2.31; Ti -1.04 -1.51 2.31; Ti 1.04 1.51 2.31; N 0.01 -2.47 -2.26; N -0.01 2.47 -2.26; N 2.47 0.01 2.26; N -2.47 -0.01 2.26"}, "the highest saddle for travel in all three dimensions, in r²SCAN": {"on a hop in which": "an atom of N moves 2.27 Å", "form": "The guest lies 1.73 Å from the nearest site, which is one of Ti. Site with no atom of its own within 0.7 Å: N (2.2 Å from the guest). An atom of N (3.5 Å from the guest) lies off the sites, or shares one.", "guest's nearest atoms' distances, Å": {"Ti": [1.95, 2.01, 2.08, 2.08, 2.45, 2.45]}, "guest's Bader charge, e": -1.41, "guest's Bader volume, Å³": 10.2, "quanta of the guest's vibrations, meV": [37, 41, 76], "relaxation volume, Å³": 7.4, "strain energy of the fixed cell, eV": 0.03, "atoms around the guest (x y z from it, Å)": "Ti -1.72 0.92 0.00; Ti 1.50 -1.33 0.00; Ti 0.87 1.08 -1.55; Ti 0.87 1.08 1.55; Ti -1.03 -1.64 1.50; Ti -1.03 -1.64 -1.50; N -0.07 -2.73 0.00; N 2.41 -0.27 1.51; N 2.41 -0.27 -1.51; N -2.56 -0.23 -1.51; N -2.56 -0.23 1.51; Ti 3.40 0.79 0.00"}, "path": {"about": "These hops can be repeated without end, with any steps between forms that differ by under 0.35 Å, which are taken to have no barrier and aren't listed. Energies here are r²SCAN's with the quicker settings, which can be 0.1 eV or more off, over form A, which is the lowest. A form with no energy wasn't fully relaxed in DFT, and its shape may be a learned potential's.", "forms": {"A": {"energy, eV": 0.0, "form": "The guest lies 1.78 Å from the nearest site, which is one of Ti.", "guest's nearest atoms' distances, Å": {"Ti": [1.98, 1.98, 2.21, 2.21, 2.21, 2.21], "N": [2.54, 2.54]}}}, "hops": [{"from": "A", "to": "A", "in which": "the guest moves 1.51 Å", "top, eV": 0.49}]}, "notes_on_the_results": {"doubts": ["At a limiting saddle it's mostly the host's atoms that move, so its prefactor assumes a quantum of 20 meV for them."]}, "run_times": ["a perfect crystal, relaxed in r²SCAN in VASP, 3 runs (2 to 6 atoms): 251 to 733 s each on 32 vCPUs (AMD EPYC).", "a perfect crystal, relaxed in PBEsol in VASP, 2 runs (2 to 6 atoms): 151 to 274 s each on 32 vCPUs (AMD EPYC).", "a perfect crystal, relaxed in RPBE in VASP, 2 runs (2 to 6 atoms): 138 to 356 s each on 32 vCPUs (AMD EPYC).", "a perfect crystal, relaxed in r²SCAN+rVV10 in VASP, 2 runs (2 to 6 atoms): 262 to 599 s each on 32 vCPUs (AMD EPYC).", "a reference gas, relaxed in r²SCAN in VASP, with its vibrations, 4 runs (2 to 3 atoms): 197 to 478 s each on 16 vCPUs (AMD EPYC).", "a reference gas, relaxed in PBEsol in VASP, with its vibrations, 4 runs (2 to 3 atoms): 131 to 297 s each on 16 vCPUs (AMD EPYC, Intel Xeon).", "a reference gas, relaxed in RPBE in VASP, with its vibrations, 4 runs (2 to 3 atoms): 90 to 297 s each on 16 vCPUs (AMD EPYC, Intel Xeon).", "a reference gas, relaxed in r²SCAN+rVV10 in VASP, with its vibrations, 4 runs (2 to 3 atoms): 550 to 1,448 s each on 16 vCPUs (AMD EPYC).", "single points in r²SCAN and r²SCAN+rVV10 in VASP, with Bader charges by critic2, and r²SCAN's levels on the fine mesh, 5 runs (96 to 97 atoms): 2,904 to 9,146 s each on 32 vCPUs (AMD EPYC, Intel Xeon).", "a PBEsol single point in VASP, on the coarse mesh, 5 runs (96 to 97 atoms): 530 to 771 s each on 16 vCPUs (AMD EPYC, Intel Xeon).", "a RPBE single point in VASP, on the coarse mesh, 5 runs (96 to 97 atoms): 633 to 1,399 s each on 16 vCPUs (AMD EPYC, Intel Xeon).", "a search for forms and paths with the learned potential PET-MAD-S 1.6, which only proposes structures (97 atoms): 1,005 s on 8 vCPUs (AMD EPYC).", "a search for forms and paths with the learned potential PET-OMat-S 1.0, which only proposes structures (97 atoms): 979 s on 8 vCPUs (AMD EPYC).", "the choice of the next runs, with any further paths from the learned potential PET-MAD-S 1.6, 6 runs: 2 to 5 s each on 4 vCPUs (AMD EPYC, Intel Xeon).", "a r²SCAN single point in VASP, to screen a proposed structure, 41 runs (97 atoms): 459 to 1,816 s each on 16 vCPUs (AMD EPYC, Intel Xeon).", "a r²SCAN relaxation in VASP, with the guest's force constants (97 atoms): 2,030 s on 32 vCPUs (AMD EPYC).", "a r²SCAN search for a saddle in VASP, with the guest's force constants and a descent to its ends, 6 runs (97 atoms): 1,149 to 7,178 s each on 32 vCPUs (AMD EPYC).", "PBEsol single points in VASP, with and without spin, 2 runs (97 atoms): 1,402 to 1,635 s each on 16 vCPUs (AMD EPYC, Intel Xeon)."]}